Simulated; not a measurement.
{"title": "Diffusion of Ti through NbAl₃, by Al vacancies", "series": ["Guests in NbAl₃, on the Al site", "Ti in intermetallic compounds, on a host atom's site"], "method": "Plane-wave PAW DFT in our DFT code, in a neutral periodic cell of the ideal crystal, of fixed size, at 0 K, with no zero-point energy or spin–orbit coupling. The learned potential PET-OMat-S 1.0 proposed starting structures, and gives none of the values. r²SCAN relaxed them with quicker settings: a 2×2×2 k-mesh, a smearing of 0.2 eV, coarser grids, larger cores for a host's late metals, and plane waves that fade out around 390 eV. r²SCAN's energies are single points at those structures, on a 6×6×5 mesh (interpolated from a coarser one) with that cutoff at 390 eV and a search for lower electronic and magnetic states, and are extrapolated from a smearing of 0.1 eV to none. PBEsol, RPBE and optB86b-vdW gave single points on the coarse mesh, with spin only where r²SCAN has moments and with those structures stretched to each one's own lattice, and take r²SCAN's correction for the mesh.", "search": "The potential found 18 forms and tried 60 paths between them. r²SCAN then made 15 relaxations, screened the saddles that could matter by single points, and made 6 climbing-image elastic bands, from bent starts. No saddle's vibrations were calculated. The search allows one vacancy, within 5.2 Å of the guest, and at most one host atom on a wrong site, so it leaves out clusters of vacancies. This is diffusion through the perfect lattice, while in a real film grain boundaries are often much faster.", "definitions": "The migration barrier is the highest saddle of the lowest path found on which the guest can travel without end, over the defect's lowest form. The pair has to travel as a whole, so the vacancy must also get round the guest, or leave it and come back. A binding energy is positive where the two attract. The activation energies are the highest saddle over the lone guest on its site, with and without the cost of making the vacancy, and hold at low temperature while few guests are paired. But where a vacancy costs less than the binding energy, most guests on these sites are paired in equilibrium, so the one with equilibrium vacancies counts from the pair, and equals the migration barrier. Clusters aren't allowed for. A guest that prefers another sort of site has to pay that difference too. A removed host atom goes to a reservoir at either of two limits. Each is where the host meets that pure element (body-centred cubic Nb; face-centred cubic Al) or, if that comes first, where the other element's vacancies cost nothing. Each method has its own limits, which are named as in r²SCAN. These are outer bounds, which ignore antisites, the host's other compounds and any that the guest would form. A relaxation volume is by how much the defect would swell the crystal at a fixed shape (which the bulk modulus also assumes), and directions are on the conventional cell's three axes.", "known_errors": "Against measurements, the main method's activation energies with equilibrium vacancies, taken at a pure element's chemical potential or midway between the two and not at these records' narrower limits, were 51% off on average (2.25 eV, and at worst 101% too high, for Mo in MoSi₂) for 10 cases in TiC, ZrC, NbC, NiAl, MoSi₂, TiSi₂, CoSi₂ and TiN, and 9 were too high. That misses our mark for the values. The other functionals erred alike. The cell's size and the search's limits explain a part. The rest, which wasn't tested, is probably that real samples are off stoichiometry, and diffuse by clusters of defects or along boundaries. So diffusion in a real film may be many decades faster. The barrier wasn't checked apart from the other terms. In tests, a final mesh 1.6 times as dense moved 9 barriers by 0.01 eV on average (0.4% of their size, and 0.03 eV at most), and 21 vacancies' formation energies by 0.03 eV on average (1.4% of their size, and 0.13 eV at most). Cells of twice the size moved 14 barriers by 0.09 eV on average (3.0% of their size, and 0.39 eV at most), and 12 vacancies' formation energies by 0.07 eV on average (2.3% of their size, and 0.29 eV at most). VASP in our DFT code's place moved 7 barriers by 0.01 eV on average (0.3% of their size, and 0.02 eV at most), and 4 vacancies' formation energies by 0.01 eV on average (0.3% of their size, and 0.02 eV at most). The search can miss a lower path or form. Of 53 routes that a test searched again, twice as hard and with other potentials, 4 ended with a saddle or a resting form over 0.1 eV lower, and 2 with one that much higher, by up to 23% of the barrier. Binding energies are less sure in proportion. The denser mesh moved 7 of them by 0.03 eV on average (9% of their size, and 0.06 eV at most), and the larger cells moved 10 by 0.04 eV (10%, and 0.14 eV at most).", "doubts": ["Some of these results are doubtful; see the notes after them."], "host": {"name": "NbAl₃", "structure": "TiAl₃ type", "space_group": "I4/mmm (139)", "r²SCAN lattice constants, Å": [3.835, 3.835, 8.579], "r²SCAN bulk modulus, GPa": 136, "supercell": "108 sites, at least 11.5 Å from their images", "formation energy, eV per atom": {"r²SCAN": -0.48, "PBEsol": -0.42, "RPBE": -0.42, "optB86b-vdW": -0.42}, "r²SCAN mean Bader charges, e": {"Nb": -0.58, "Al": 0.19}, "r²SCAN chemical potentials, in eV from the pure elements'": {"Nb-rich": {"Nb": 0.0, "Al": -0.64}, "Al-rich": {"Nb": -1.93, "Al": 0.0}}}, "values": {"migration barrier, eV": {"r²SCAN": 1.43, "PBEsol": 1.25, "RPBE": 1.23, "optB86b-vdW": 1.23}, "vacancy's formation energy, eV": {"against pure Al": {"r²SCAN": 2.42, "PBEsol": 2.29, "RPBE": 2.06, "optB86b-vdW": 2.18}, "Nb-rich": {"r²SCAN": 1.78, "PBEsol": 1.73, "RPBE": 1.5, "optB86b-vdW": 1.62}, "Al-rich": {"r²SCAN": 2.42, "PBEsol": 2.29, "RPBE": 2.06, "optB86b-vdW": 2.18}}, "activation energy with equilibrium vacancies, eV": {"Nb-rich": {"r²SCAN": 2.99, "PBEsol": 2.78, "RPBE": 2.54, "optB86b-vdW": 2.64}, "Al-rich": {"r²SCAN": 3.63, "PBEsol": 3.35, "RPBE": 3.09, "optB86b-vdW": 3.2}}, "binding energy of the lowest pair, eV": {"r²SCAN": 0.22, "PBEsol": 0.2, "RPBE": 0.19, "optB86b-vdW": 0.2}, "activation energy at a fixed concentration of vacancies, eV": {"r²SCAN": 1.21, "PBEsol": 1.06, "RPBE": 1.04, "optB86b-vdW": 1.03}, "the path's highest hop that moves the guest": {"in which": "the guest moves 1.67 Å", "its top over the lowest pair, eV": {"r²SCAN": 0.92, "PBEsol": 0.84, "RPBE": 0.84, "optB86b-vdW": 0.85}}, "directions": "That barrier is for travel within the (0 0 1) plane or any equivalent. A vacancy that goes further than 5.2 Å from the guest wasn't tried, and might open more directions at that barrier.", "migration barrier in all three dimensions (an upper bound), eV": {"r²SCAN": 1.66, "PBEsol": 1.52, "RPBE": 1.45, "optB86b-vdW": 1.46}, "agreement": "r²SCAN, PBEsol, RPBE and optB86b-vdW put the migration barrier from 1.23 to 1.43 eV, a spread of 14% of r²SCAN's value."}, "rates": {"about": "Each is log₁₀ of a rate in s⁻¹, as ν exp(−E/kT) with that functional's energy. ν is 4.7 THz, the frequency in a sine-shaped well of the limiting hop's r²SCAN height, length and mass. That leaves out the entropy and the number of equivalent hops, which can add two or more decades, and an error of 0.1 eV is 0.75 decades at 400 °C.", "one pair's passages over the highest saddle": {"100 °C": {"r²SCAN": -6.7, "PBEsol": -4.3, "RPBE": -3.9, "optB86b-vdW": -3.9}, "400 °C": {"r²SCAN": 1.9, "PBEsol": 3.3, "RPBE": 3.5, "optB86b-vdW": 3.5}, "800 °C": {"r²SCAN": 5.9, "PBEsol": 6.8, "RPBE": 6.9, "optB86b-vdW": 6.9}}}, "the lowest form, in r²SCAN": {"form": "The guest is on a site of Al, 0.04 Å from its centre. Empty site: Al (3.8 Å from the guest).", "guest's nearest atoms' distances, Å": {"Nb": [2.73, 2.73, 2.78, 2.78], "Al": [2.82, 2.82, 2.86, 2.86, 2.86, 2.86, 2.89, 2.89]}, "guest's Bader charge, e": 0.96, "guest's Bader volume, Å³": 11.6, "guest's moment, μB": 0.0, "relaxation volume, Å³": 0.6, "atoms around the guest (x y z from it, Å)": "Nb -1.98 -1.88 0.00; Nb 1.98 -1.88 0.00; Nb -1.95 1.98 0.00; Nb 1.95 1.98 0.00; Al 0.00 -1.93 -2.05; Al 0.00 -1.93 2.05; Al -1.93 0.03 -2.11; Al 1.93 0.03 -2.11; Al -1.93 0.03 2.11; Al 1.93 0.03 2.11; Al 0.00 1.97 -2.11; Al 0.00 1.97 2.11"}, "the highest saddle, in r²SCAN": {"on a hop in which": "an atom of Al moves 2.36 Å", "that atom's nearest atoms' distances, Å": {"Nb": [2.63, 2.64], "Al": [2.64, 2.66, 2.87, 2.89, 2.99], "Ti": [2.87]}, "guest's nearest atoms' distances, Å": {"Al": [2.73, 2.73, 2.81, 2.87, 2.87, 2.88, 2.93, 2.93, 3.55], "Nb": [2.8, 2.84, 2.95, 2.95]}, "guest's Bader charge, e": 1.07, "guest's Bader volume, Å³": 11.8, "guest's moment, μB": 0.0, "relaxation volume, Å³": 2.1, "atoms around the guest (x y z from it, Å)": "Al 1.78 2.07 0.00; Al -1.98 -1.88 -0.01; Nb 1.75 0.17 -2.18; Al 1.77 0.12 2.19; Nb -0.18 -1.76 2.23; Al 0.89 -2.73 0.01; Al -2.03 2.03 0.00; Al -0.14 -1.79 -2.25; Al -2.06 0.13 2.07; Al -0.15 2.06 -2.08; Nb -0.14 2.04 2.12; Nb -2.04 0.13 -2.12"}, "path": {"about": "Energies here are r²SCAN's with the quicker settings, over form A, which is the lowest with the final ones. These hops can be repeated without end, and each round advances the guest by 1.92 Å along [0 1 0] on average.", "forms": {"A": {"energy, eV": 0.0, "form": "The guest is on a site of Al, 0.04 Å from its centre. Empty site: Al (3.8 Å from the guest)."}, "B": {"energy, eV": 0.79, "form": "The guest is on a site of Al, 0.52 Å from its centre. Empty site: Al (2.2 Å from the guest)."}, "C": {"energy, eV": 0.91, "form": "The guest is on a site of Al, 0.03 Å from its centre. Empty site: Al (3.8 Å from the guest)."}}, "hops": [{"from": "B", "to": "C", "in which": "an atom of Al moves 2.36 Å", "top, eV": 1.48}, {"from": "C", "to": "B", "in which": "an atom of Al moves 2.36 Å", "top, eV": 1.48}, {"from": "B", "to": "B", "in which": "the guest moves 1.67 Å", "top, eV": 0.96}]}, "notes_on_the_results": {"doubts": ["A host atom's hop limits the path, and atoms can take wrong sites well under its top. Cycles with two host atoms on wrong sites weren't tried, so the barrier is an upper bound."]}, "run_times": ["r²SCAN relaxation of the perfect supercell, in our DFT code (108 atoms): 38 s on 16 vCPUs (AMD EPYC).", "r²SCAN single points at the full cutoff, on the fine mesh with a search for lower electronic states, and on the coarse mesh, in our DFT code, 8 runs (107 to 108 atoms): 26 to 39 s each on one H100.", "single points in PBEsol, RPBE, optB86b-vdW, in our DFT code, 4 runs (107 to 108 atoms): 9 to 36 s each on one H100.", "relaxations of a reference crystal or molecule in each functional, in our DFT code, 8 runs (1 to 4 atoms): 5 to 50 s each on 8 vCPUs (AMD EPYC, Intel Xeon).", "a search for forms and paths with the learned potential PET-OMat-S 1.0, which only proposes structures (107 atoms): 356 s on 8 vCPUs (AMD EPYC).", "a stretch of the search for the lowest path, which is many r²SCAN relaxations and elastic bands, in our DFT code (107 atoms): 93 s on one H100.", "a search for single sites' forms with the learned potential PET-OMat-S 1.0, which only proposes structures, 2 runs (107 to 108 atoms): 58 to 276 s each on 4 vCPUs (AMD EPYC).", "r²SCAN relaxations of one site, in our DFT code, 2 runs (107 to 108 atoms): 128 to 246 s each on 8 vCPUs (AMD EPYC, AMD EPYC 9755)."]}